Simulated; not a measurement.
{"formula": "RbSr2RuO5", "space_group": "Immm", "property": "electric field gradients and quadrupole couplings", "method": {"name": "r²SCAN", "program": "dft", "known_error": "In our tests on 74 crystals, none a known magnet or with a U, 83 quadrupole couplings lay typically 10% from the measured ones, but small ones can be far off, and in four salts with nearly degenerate d orbitals Fe's Mössbauer splittings were mostly 1.6 to 3 times too large."}, "notes": ["The gradients are for atoms at rest. Vzz is the tensor's principal value of largest size. A coupling is the size of eQVzz/h, for the isotope's tabulated quadrupole moment Q (Stone, IAEA, INDC(NDS)-0833, 2021). A site's number counts its element's sites in the structure's order.", "The gradients are those of the magnetic state, whose order, uneven filling of the orbitals or slight distortion can give a site a gradient or an asymmetry that the structure's symmetry forbids. Where it makes a site's atoms differ, the largest is given. An NQR line leaves out the hyperfine field of that order, which would split it.", "The remaining notes are on the crystal's structure and ground state.", "r²SCAN can choose the wrong magnetic order, or give one to a crystal that really has none."], "caution": "The crystal's structure or ground state is in some doubt; see the notes after the results.", "structure": {"cell": {"a": 3.913, "b": 6.23, "c": 11.347}, "sites": [["Rb", "2a", 0, 0, 0], ["Sr", "4j", 0.5, 0, 0.2789], ["Ru", "2c", 0.5, 0.5, 0], ["O", "2d", 0.5, 0, 0.5], ["O", "8l", 0, 0.2135, 0.3714]], "relaxed_in": "r²SCAN", "starting_structure": "a calculated one from the Alexandria database"}, "values": {"sites": {"Rb": {"Vzz_1e21_V_per_m2": 9.34, "asymmetry": 0.19, "Vzz_axis": "along c", "isotope": "87Rb", "quadrupole_coupling_size_MHz": 30.1, "highest_NQR_line_MHz": 15.2}, "Sr": {"Vzz_1e21_V_per_m2": 3.88, "asymmetry": 0.46, "isotope": "87Sr", "quadrupole_coupling_size_MHz": 28.6, "highest_NQR_line_MHz": 4.69}, "Ru": {"Vzz_1e21_V_per_m2": 9.59, "asymmetry": 0.3, "isotope": "101Ru", "quadrupole_coupling_size_MHz": 107, "highest_NQR_line_MHz": 31.4}, "O1": {"Vzz_1e21_V_per_m2": 11.3, "asymmetry": 0.01, "isotope": "17O", "quadrupole_coupling_size_MHz": 6.97, "highest_NQR_line_MHz": 2.09}, "O2": {"Vzz_1e21_V_per_m2": 6.56, "asymmetry": 0.19, "isotope": "17O", "quadrupole_coupling_size_MHz": 4.06, "highest_NQR_line_MHz": 1.21}}}, "ground_state": {"method": "r²SCAN", "program": "dft", "energy_above_hull_meV_per_atom": 0, "magnetic_order": "antiferromagnetic"}, "notes_on_the_results": {"notes": ["The remaining notes are on the crystal's structure and ground state.", "Without a U, the gap in r²SCAN of a compound with moments on an open d shell can be several times too narrow.", "The ground state leaves out spin–orbit coupling, which is strong on Ru, and can change or remove the moments, and with them the order and any gap."]}, "run_times": {"this_property": ["r²SCAN single point with electric field gradients (18 atoms, 150 k-points, spin-polarised): 8 s on 16 vCPUs (AMD EPYC)."]}}